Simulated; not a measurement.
{"formula": "LaRhAl4Si2", "space_group": "P4/mmm", "property": "Bader charges", "method": {"name": "r²SCAN, with Bader's analysis of the density", "program": "our DFT code", "known_error": "In our tests on over 100 crystals, our DFT code's and VASP's mean charges of an element differed by 0.01 e in the median, and by about 0.3 e at most, in perchlorates, where our DFT code's match a calculation with all the electrons."}, "notes": ["A Bader charge is not an oxidation state: in a salt it's usually smaller, and in an alloy it also counts how the atoms share the space.", "Our own script averages the atoms' charges, and gives any maximum of the density on a bond between two like atoms of a non-metal or metalloid to those atoms.", "Electrons between the atoms, as in an electride, count as an atom's unless the density has a maximum there."], "structure": {"cell": {"a": 4.247, "c": 8.045}, "sites": [["La", "1a", 0, 0, 0], ["Rh", "1b", 0, 0, 0.5], ["Al", "4i", 0, 0.5, 0.3339], ["Si", "2h", 0.5, 0.5, 0.144]], "relaxed_in": "r²SCAN", "starting_structure": "a calculated one, made by putting other elements into a structure from the Materials Project or the Crystallography Open Database and relaxing it with the learned potential PET-OMat"}, "values": {"mean_charges_e": {"La": 1.42, "Rh": -4.41, "Al": 1.72, "Si": -1.94}, "mean_basin_volumes_Å3": {"La": 21.8, "Rh": 36.9, "Al": 8.2, "Si": 26.9}}, "ground_state": {"method": "r²SCAN", "program": "our DFT code", "energy_above_hull_meV_per_atom": 0, "magnetic_order": "none"}, "run_times": {"this_property": ["Our DFT code, r²SCAN single point with Bader charges (8 atoms, 576 k-points): 22 s on 4 vCPUs (AMD EPYC)."]}}